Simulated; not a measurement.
{"formula": "LiMgVF6", "space_group": "P4_2nm", "property": "magnetic ground state among collinear orders", "method": {"name": "r²SCAN+U (U = 1 eV on V)", "program": "dft", "known_error": "On oxides and halides with a U in our tests, it told rightly whether a magnet has a net moment or is an antiferromagnet in 158 of 184, missed measured ordered moments by 0.3 μB on average, and gave an order to 10 of 11 that really have none. Its competing phases and elements may have used any of our builds. Put on one zero, their energies agreed within 0.13 meV per atom in nine of ten, but about one magnetic run in fifty ended in another state."}, "notes": ["The moments are spins alone, and a site's is that within a sphere whose radius is about 0.4 of its atom's shortest bond.", "In our tests on five chlorides and bromides, the gap in r²SCAN with a U was up to 1.5 eV too narrow. We have tested no fluoride, whose gap may be several eV too narrow."], "caution": "Some of these results are doubtful; see the notes after them.", "values": {"magnetic_order": "ferromagnetic", "kind_of_order_is_decided_in_this_method": false, "net_moment_μB_per_formula_unit": 2.0, "magnetisation_T": 0.24, "site_moments_μB": {"V": 1.54}, "list_of_orders": [{"order": "spins opposed in all of the V–V pairs at 4.62 Å and half at 5.60 Å", "energy_meV_per_magnetic_atom": -0.1}, {"order": "spins opposed in half of the V–V pairs at 4.62 Å and half at 5.60 Å", "energy_meV_per_magnetic_atom": 0.0}, {"order": "parallel spins", "energy_meV_per_magnetic_atom": 0}, {"order": "spins opposed in none of the V–V pairs at 4.62 Å and half at 5.60 Å", "energy_meV_per_magnetic_atom": 0.0}]}, "structure": {"cell": {"a": 4.618, "c": 9.098}, "sites": [["Li", "2a", 0, 0, 0], ["Mg", "2a", 0, 0, 0.3339], ["V", "2a", 0, 0, 0.6683], ["F", "4c", 0.1938, 0.1938, 0.504], ["F", "4c", 0.1984, 0.1984, 0.829], ["F", "4c", 0.2043, 0.2043, 0.1709]], "relaxed_in": "r²SCAN+U (U = 1 eV on V)", "starting_structure": "a calculated one from the Alexandria database"}, "ground_state": {"method": "r²SCAN+U", "program": "dft", "energy_above_hull_meV_per_atom": 0}, "notes_on_the_results": {"notes": ["By their coarse meshes of k-points, the list's energies can be several meV off.", "The lowest orders that were compared lie within 1 meV per magnetic atom of each other, so in this method the crystal would order only below about 10 K, if at all, unless other pairs of spins couple more strongly.", "The magnetic order is undecided, since the lowest states are too close to rank with confidence. One of them has opposed spins and no net moment, and the values are for another.", "This is the lowest state found from eight collinear starts. The list's distances and energies, per V, are from rougher runs with fewer k-points, on the structure relaxed from parallel spins. The differences below zero are too small for those runs to tell, and the lowest had no final run. In the rougher runs, an opposed order at −0.1 meV per V has a gap in r²SCAN+U that is 0.09 eV wider than parallel spins'. The list leaves out further states, from +0.1 up.", "The electrons with a U may settle in several states, and this is the lowest that a search found in this cell."]}}